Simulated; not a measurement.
{"formula": "BaMo0.7Zr0.3(PO4)2", "space_group": "P-1", "property": "random alloy", "of": {"alloy": "BaMo1-xZrx(PO4)2", "x": 0.3}, "method": {"name": "r²SCAN+U (U = 2.7 eV on Mo) on a special quasirandom cell of 120 atoms, at 0 K and without the entropy of mixing; the gap is HSE06's without spin–orbit coupling, from that cell's highest filled level to its lowest empty one", "program": "The DFT code, and icet 4.0 for the arrangement", "known_error": "In our one test on a magnet of a 4d or 5d metal HSE06's gap was about 2 eV wider than the measured one, and in 44 magnetic insulators of 3d metals it missed by 0.7 eV on average."}, "notes": ["The gap is that of one small arrangement, whose outermost levels may lie on a few atoms, so it can differ in a larger cell.", "In our tests two codes' mixing energies differed by up to 1.3 meV per atom, which here would be 0.07 eV in the interaction parameter.", "r²SCAN+U can choose the wrong magnetic order for an end member, or give one to a crystal that really has none.", "The cell holds only 3 Zr atoms, so it is a rough stand-in for a random alloy.", "The distances are means over each shared site's 6 nearest atoms."], "structure": {"cell": {"a": 4.927, "b": 4.938, "c": 7.886, "alpha": 86.04, "beta": 86.45, "gamma": 65.03}, "sites": [["Ba", "1a", 0, 0, 0], [{"Mo": 0.7, "Zr": 0.3}, "1b", 0, 0, 0.5], ["P", "2i", 0.3679, 0.3703, 0.2869], ["O", "2i", 0.2294, 0.2403, 0.4323], ["O", "2i", 0.2452, 0.7104, 0.3094], ["O", "2i", 0.2876, 0.7737, 0.6893], ["O", "2i", 0.309, 0.315, 0.1097]], "relaxed_in": "r²SCAN+U", "starting_structure": "one between the relaxed BaMo(PO4)2 and BaZr(PO4)2, both begun in the structure of BaMo(PO4)2, which is a measured one from the Crystallography Open Database"}, "values": {"band_gap_eV": 2.08, "mixing_energy_meV_per_atom": 1.2, "interaction_parameter_eV_per_shared_site": 0.071, "formation_energy_eV_per_atom": -2.841, "net_spin_moment_μB_per_atom": null, "mean_sizes_of_spin_moments_in_atomic_spheres_μB": {"Mo": 1.1}, "density_g_per_cm3": 4.04, "volume_Å3_per_atom": 14.45, "volume_above_vegards_law_percent": 0.0, "mean_nearest_neighbour_distances_Å": {"Mo–O": 2.03, "Zr–O": 2.08}}, "ground_state": {"method": "r²SCAN+U", "program": "dft", "energy_above_hull_meV_per_atom": 1}, "notes_on_the_results": {"notes": ["The cell's spins were started in the antiferromagnetic order that was found for BaMo(PO4)2, with its ions' orbitals filled as in the end members. No other start was tried, so a lower state may exist, and a real alloy's spins may be disordered. The mixing energy is taken from each end member's own lowest state, which for BaZr(PO4)2 has no moments.", "The cell's net moment of 0.02 μB per atom doesn't count as a value, since it depends on how this one arrangement shares the atoms between the two directions of spin.", "The structure is the supercell's average, in BaMo(PO4)2's symmetry, and the atoms lie up to 0.13 Å from its sites. A learned potential took the relaxation's first steps, and DFT finished it.", "The formation energy is relative to bcc Ba, Mo's fitted energy, ω-Zr (not its usual form), black P (measured enthalpies usually start from red P or else from white P, which lies higher) and O₂'s fitted energy."]}, "run_times": {"this_property": ["r²SCAN+U single point, 13 runs: from 5 s (12 atoms, 63 k-points, light settings) to 23 s (12 atoms, 60 k-points, spin-polarised) on 4 vCPUs, summing to 2.6 min.", "r²SCAN+U single point, 9 runs (spin-polarised): from 7 s (24 atoms, 36 k-points, light settings) to 39 s (24 atoms, 120 k-points) on 16 vCPUs (AMD EPYC), summing to 2.3 min.", "r²SCAN+U search for the lowest filling of the orbitals, 3 runs (spin-polarised, light settings): from 21 s (24 atoms, 12 k-points) to 67 s (12 atoms, 18 k-points) on 4 vCPUs, summing to 2.2 min.", "r²SCAN+U relaxation, 3 runs (spin-polarised): from 14 s (12 atoms, 63 k-points, 8 steps) to 39 s (24 atoms, 45 k-points, 12 steps) on 16 vCPUs, summing to 68 s.", "r²SCAN+U single point with band energies, 2 runs (24 atoms, 120 k-points, spin-polarised): 24 s (bands at 45 k-points) and 40 s (bands at 147 k-points) on 16 vCPUs (AMD EPYC).", "The learned potential PET-MAD, first guess at the structure, which DFT may not use (24 atoms): 14 s on 4 vCPUs (Intel Xeon).", "r²SCAN single point, 4 runs: from 9 s (12 atoms, 224 k-points) to 17 s (24 atoms, 112 k-points) on 16 vCPUs (AMD EPYC), summing to 52 s.", "r²SCAN relaxation, 2 runs (24 atoms): 14 s (36 k-points, 6 steps) and 14 s (16 k-points, 7 steps) on 16 vCPUs (AMD EPYC).", "r²SCAN single point with band energies, 2 runs (12 atoms, 224 k-points): 10 s (bands at 194 k-points) and 10 s (bands at 68 k-points) on 16 vCPUs (AMD EPYC).", "The learned potential PET-OMat, relaxations of the shaken end members, with the choice of their supercell (120 atoms): 2.8 min on 4 vCPUs (AMD EPYC).", "icet and the learned potential PET-OMat, search for a special quasirandom structure, and its relaxation to start DFT from (120 atoms): 99 s on 4 vCPUs (AMD EPYC).", "r²SCAN+U relaxation, unconverged (120 atoms, 8 k-points, spin-polarised, 6 steps): 5.5 min on 16 vCPUs (AMD EPYC).", "r²SCAN+U relaxation (120 atoms, 8 k-points, spin-polarised, 6 steps): 4.8 min on 16 vCPUs (AMD EPYC).", "r²SCAN+U single point (120 atoms, 30 k-points, spin-polarised): 7.0 min on 16 vCPUs (AMD EPYC).", "r²SCAN+U single point with band energies, 2 runs (120 atoms, 30 k-points, spin-polarised): 15 min (bands at 60 k-points) and 17 min (bands at 65 k-points) on 16 vCPUs (AMD EPYC).", "HSE06 single point with band energies, 2 runs (120 atoms, 4 k-points, bands at 3 k-points, spin-polarised): 8.6 min each on 32 vCPUs (AMD EPYC).", "PBEsol+U single point, 2 runs (120 atoms, 2 k-points, spin-polarised): 22 to 26 s each on 16 vCPUs (AMD EPYC).", "PBEsol+U search for the lowest filling of the orbitals (120 atoms, 2 k-points, spin-polarised, light settings): 7.1 min on 16 vCPUs (AMD EPYC).", "Together these used 27 vCPU-hours.", "Its runs, timed or not, include those on its pure end members."]}}